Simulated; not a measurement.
{"formula": "LiLuCu2F8", "space_group": "I422", "property": "refractive index and optical absorption", "method": {"name": "r²SCAN by independent particles, moved to HSE06's gap, without excitons, local fields, phonons or spin–orbit coupling", "program": "dft", "known_error": "We have no test on magnets, and in our tests on 54 other crystals with direct gaps over 1.2 eV, it missed the refractive index measured below the gap by 3% on average."}, "notes": ["Spin–orbit coupling, which is left out, may change the gap and this spectrum.", "r²SCAN puts lutetium's filled 4f level too high, so it may form the valence top here or mix into it, where a real crystal's doesn't.", "The onsets share the error of HSE06's gap. In our tests on 44 magnetic insulators of 3d metals, HSE06 missed the measured gap, mostly an edge of absorption, by 0.7 eV on average, and was usually too wide.", "The remaining notes are on the crystal's structure and ground state.", "r²SCAN can choose the wrong magnetic order, or give one to a crystal that really has none."], "caution": "Some of these results are doubtful; see the notes after them.", "structure": {"cell": {"a": 5.201, "c": 10.118}, "sites": [["Li", "2a", 0, 0, 0], ["Lu", "2b", 0, 0, 0.5], ["Cu", "4d", 0, 0.5, 0.25], ["F", "16k", 0.1804, 0.3112, 0.6195]], "relaxed_in": "r²SCAN", "starting_structure": "a calculated one, made by putting other elements into a structure from the Materials Project or the Crystallography Open Database and relaxing it with the learned potential PET-OMat"}, "values": {"refractive_index_at_long_wavelengths": 1.52, "electronic_permittivity": 2.3, "refractive_index_at_589_nm": 1.53, "refractive_index_at_589_nm_by_polarisation": {"across c": 1.51, "along c": 1.55}, "birefringence_at_long_wavelengths": 0.032, "birefringence_at_589_nm": 0.035, "abbe_number": 81, "onset_of_direct_absorption_at_1_per_μm_eV": 5.61, "onset_above_band_gap_eV": 0.08, "onset_of_direct_absorption_at_10_per_μm_eV": 5.97, "direct_absorption_at_589_nm_per_μm": 0, "efficiency_of_an_ideal_solar_cell_0.5_μm_thick_by_direct_absorption_percent": 0.0}, "ground_state": {"method": "r²SCAN", "program": "dft", "energy_above_hull_meV_per_atom": 31, "magnetic_order": "antiferromagnetic"}, "notes_on_the_results": {"notes": ["Every transition is moved up by 3.32 eV, which makes the least direct gap 5.58 eV, as in HSE06. The band gap in HSE06 is 5.53 eV, and without phonons nothing is absorbed between the two.", "The transition across r²SCAN's least direct gap is forbidden or nearly so: its Kane energy 2|p|²/m is under 0.01 eV. No transition at that point up to 3.0 eV higher has a mean Kane energy of 1 eV.", "Some polarisation reaches 1 per μm at 5.59 eV, but from 5.69 to 5.94 eV none does, and only at 5.95 eV do they all. By axis, it is first reached at 5.95 eV across c and 5.59 eV along c. In between, the strongest absorption falls back to 0.00 per μm, at 5.84 eV.", "Up to 13 eV, the mean ε₂, smoothed by 0.1 eV, has 6 peaks, of which the lowest in energy and the most prominent are 0.63 at 6.0 eV, 0.48 at 7.2 eV, 1.1 at 8.8 eV and 1.5 at 12.6 eV.", "The shift exceeds the gap that it corrects, so the strength of the absorption near the edge is uncertain. Where that absorption is strong, the index is uncertain too, even at long wavelengths. In a magnet one shift for all transitions is crude, and those within an ion's own shell, which colour many such crystals, are missing.", "A weaker band lies below the main absorption, and the onset at 1 per μm may be either's.", "The remaining notes are on the crystal's structure and ground state.", "Without a U, the gap in r²SCAN of a compound with moments on an open d shell can be several times too narrow."]}, "run_times": {"this_property": ["HSE06 single point (24 atoms, 32 k-points, spin-polarised): 22 s on 16 vCPUs (AMD EPYC).", "r²SCAN single point with independent-particle optics (24 atoms, 144 k-points, 196 bands, k·p interpolation between the k-points, spin-polarised): 44 s on 16 vCPUs (AMD EPYC).", "r²SCAN single point with independent-particle optics (24 atoms, 144 k-points, 1 k-point for the optics, 43 empty bands, spin-polarised): 80 s on 16 vCPUs (Intel Xeon).", "Together these used 39 vCPU-minutes."]}}